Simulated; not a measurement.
{"property": "hyperfine couplings of a paramagnetic defect, as ESR and ENDOR would see them", "host": "wurtzite GaN", "formula": "GaN", "defect": "Pd on a site of Ga", "symbol": "Pd_Ga", "charge": 0, "spin_S": "3/2", "method": "Every coupling is calculated by DFT, and not measured, in the plane-wave PAW program VASP 6.6.1 (a patched build), with the tensors as in Szász, Hornos, Marsman and Gali (Phys. Rev. B 88, 075202). Each is under its method's name: the screened hybrid HSE06; DD-PBE0, an unscreened hybrid with a share of 1/ε∞ = 0.184 of exact exchange (with ε∞ from r²SCAN in our DFT code); the meta-GGA r²SCAN; or the GGA PBEsol. With less exact exchange a trapped carrier tends to spread further. The cell has 156 sites, on r²SCAN's lattice from our DFT code, with the Γ point alone, a cutoff of 405 eV and the PAW files Ga_d_GW, N and Pd_sv_GW. The starting structure and the spin came from an earlier search over sites, shapes and spins, in r²SCAN and HSE06 in our DFT code. HSE06 relaxed it at that spin, aiming at forces under 0.05 eV/Å. Each method was then made self-consistent at that one structure and spin, from HSE06's orbitals. To show the one k-point's error, which is probably smaller in the hybrids, PBEsol was also run on a 2×2×2 Monkhorst–Pack mesh. The contact term includes VASP's perturbative term for the core's polarisation at N and Pd, which VASP finds with a GGA's potential in every method. It leaves out the frozen core's polarisation at Ga. No quadrupole coupling is given for Pd, as the field gradient there depends too much on the PAW file or on spin–orbit coupling. No zero-field splitting is given, since this method can't give one for spins on heavier atoms or on separate anions. The calculation is scalar-relativistic, with no spin–orbit coupling, and so has no g shift and no orbital term. It has no vibrations either. Nuclear spins, moments and abundances are from EasySpin's table, after Stone (IAEA INDC(NDS)-0658 and 0650).", "lab_check": "For transition-metal guests' own nuclei, the method missed its check against 28 measured couplings: HSE06's median error in a coupling's size was 39%, with 8 within 30%. DD-PBE0's was 39%, r²SCAN's 51% and PBEsol's 48%. Even the 16 d³ and d⁵ ions of V to Fe, which have little orbital moment, were all too small in size in HSE06, by 30 to 57%. The 5 d⁷ and d⁸ ions of Co, Ni and Cu, whose orbital term is left out, were all too large, by 15 to 216%. For nuclei other than transition-metal guests' own, the method passed its check against 73 measured couplings of 45 centres: HSE06's median error in a coupling's size was 7%, with 65 within 30%. DD-PBE0's was 7%, r²SCAN's 10% and PBEsol's 19%. HSE06's median error in 16 measured quadrupole couplings' sizes was 8%, and 58 of 71 centres had the point group of their source's model. Signs weren't checked, and many of the measured values were read from abstracts or from others' tables. Another 8 measured centres have no finished calculation.", "known_error": "In tests in HSE06 on a few centres, the largest coupling of the atom with the most spin changed by up to 7% in a cell twice as large (5 centres, in SiC, AlN, Si₃N₄ and HfO₂), by up to 3% with a higher cutoff and finer grids (9 centres), and by under 1% when relaxed further (10). In the first two of those tests, weaker couplings changed by up to 11% and 6%. All of those were at the Γ point. For five more centres in smaller cells of InGaZnO₄, In₂O₃ and ZnO, three of them at a mean-value point, the higher cutoff and finer grids changed none by over 4%. In narrower gaps the spin reaches further, and the errors are larger: for Se⁺ in Si, in PBEsol, 512 sites on a mesh changed the nearest Si's coupling by about 20%, and a weaker one by over a factor of two. Each PAW file was tested on a few small radicals or free ions, against all-electron X2C in PySCF in the same functional, with the coupling's operator by our own code. Each isotope below has VASP's error in a for the worst test with s-like spin, and for the worst with pure p or d spin, whose a comes from polarisation alone, where there was such a test. Those errors are percentages of the all-electron HSE06 value, and a positive one lies on the side away from zero. With p or d spin, much of r²SCAN's and PBEsol's difference from HSE06 in a is this error in the core's treatment, so b and the atoms' spins compare the functionals more fairly. The field gradients weren't tested in that way. Quadrupole couplings of B, Zn, Ga, Ge and In may be somewhat off. Searching 47 defects again, with three times the random moves, found a state that was over 0.1 eV lower at 5 of their 154 stable charges (3%), all in oxides.", "definitions": "Couplings are for H = S·A·I, with the state's whole spin S, and include the sign of the isotope's magnetic moment. The isotropic part a is the contact term. The axial part b is half of the dipolar principal value of largest size, so an axial tensor has a + 2b along its axis and a − b across it. At g = 2, 28.0 MHz splits a line by 1 mT. Vzz is the electric field gradient's principal value of largest size, and η is |Vxx − Vyy|/|Vzz|. In the methods other than HSE06, b and Vzz are from the principal values whose axes lie nearest to HSE06's. An atom's spin is the net spin, in electrons, of all the space that is nearer to it than to any other atom, so a vacancy's is shared among its neighbours. The parts by angular momentum are those within its PAW sphere, which misses much of a diffuse orbital and can take in some of a neighbour's. Places are in Å from the defect's middle. They and the axes are in the Cartesian frame of the primitive cell below. A small v is a vacancy.", "notes": ["Spin lies in the d shell of Pd. Except in high-spin d⁵ and octahedral d³, the missing orbital term can change its couplings by up to a factor of three, or even their sign."], "structure_in_HSE06": {"in_words": "One Pd lies on a 4-fold site of Ga, with 4 N at 2.09 Å.", "atoms_as_element_x_y_z_spin": ["Pd 0.00 0.00 0.00 1.45", "N 1.71 -0.98 -0.68 0.33", "N 0.00 1.97 -0.68 0.33", "N -1.71 -0.98 -0.68 0.33", "N 0.00 0.00 2.09 0.31"]}, "spin_on_all_atoms_by_element": {"HSE06": {"Ga": 0.06, "N": 1.49, "Pd": 1.45}, "DD-PBE0": {"Ga": 0.08, "N": 1.51, "Pd": 1.42}, "r²SCAN": {"Ga": 0.07, "N": 1.55, "Pd": 1.38}, "PBEsol": {"Ga": 0.13, "N": 1.57, "Pd": 1.31}, "PBEsol on the mesh": {"Ga": 0.13, "N": 1.56, "Pd": 1.31}}, "isotopes": {"¹⁰⁵Pd": {"I": "5/2", "γ/2π_MHz/T": -1.959, "Q_barn": 0.66, "natural_abundance_percent": 22.33, "tests_on_radicals": {"with pure d spin": {"all_electron_a_in_HSE06_MHz": 134, "VASP's_error_percent": {"HSE06": 2, "r²SCAN": 11, "PBEsol": 0}}}}, "¹⁴N": {"I": "1", "γ/2π_MHz/T": 3.078, "Q_barn": 0.02044, "natural_abundance_percent": 99.632, "tests_on_radicals": {"with s-like spin": {"all_electron_a_in_HSE06_MHz": 127, "VASP's_error_percent": {"HSE06": 2, "r²SCAN": 13, "PBEsol": 5}}, "with pure p spin": {"all_electron_a_in_HSE06_MHz": 26.2, "VASP's_error_percent": {"HSE06": 6, "r²SCAN": 67, "PBEsol": 22}}, "VASP's_error_in_b_in_HSE06_percent": 3}}, "⁶⁹Ga": {"I": "3/2", "γ/2π_MHz/T": 10.248, "Q_barn": 0.171, "natural_abundance_percent": 60.108, "tests_on_radicals": {"with s-like spin": {"all_electron_a_in_HSE06_MHz": 1783, "VASP's_error_percent": {"HSE06": -1, "r²SCAN": -3, "PBEsol": 0}}, "with pure p spin": {"all_electron_a_in_HSE06_MHz": -310, "VASP's_error_percent": {"HSE06": 22, "r²SCAN": 31, "PBEsol": 5}}, "VASP's_error_in_b_in_HSE06_percent": -2}}}, "about_the_shells": "No symmetry was imposed on the runs. The approximate point group has those of the crystal's operations that keep the nearby atoms within 0.07 Å (0.2 Å in a flexible network, if its bonds match), and the main spins and their couplings within 15%, in HSE06 or on a mesh if one was run. Spins and tensors are averaged over it, since the supercell and its k-point often have less symmetry than the defect. Where they split like nuclei by more than that, the group found is too low. A shell is the nuclei of one element that lie about as far from the defect's middle and whose principal values match within about 5% of the largest, by symmetry or by chance. Its values are their mean, and its place, neighbours and axis are those of one of them. Only the defect's own atoms, those with the most spin and the most strongly coupled are given, and none that lies nearly as close to the defect's image in the next cell. The values are for one frozen structure, whose spin can be gathered on fewer atoms than ESR finds. A real centre that hops or tunnels between like distortions shows their average, and one on another of the host's sites may differ.", "approximate_point_group": "C3v", "shells": [{"nucleus": "¹⁰⁵Pd", "count": 1, "role": "the defect's own and the one with the most spin in HSE06", "place_Å": "0.00 0.00 0.00", "neighbours": "4 N at 2.09 Å", "spin_on_each_atom": {"HSE06": 1.446, "DD-PBE0": 1.417, "r²SCAN": 1.383, "PBEsol": 1.306, "PBEsol on the mesh": 1.31}, "spin_in_its_sphere_in_HSE06": {"s": -0.007, "p": 0.058, "d": 1.258, "f": 0.002}, "isotropic_a_MHz": {"HSE06": 79.8, "DD-PBE0": 71.7, "r²SCAN": 71.7, "PBEsol": 37.4, "PBEsol on the mesh": 37.6}, "core's_part_of_a_in_HSE06_MHz": 16.3, "axial_b_MHz": {"HSE06": 0.22, "DD-PBE0": 0.18, "r²SCAN": 0.15, "PBEsol": 0.05, "PBEsol on the mesh": 0.08}, "principal_values_in_HSE06_MHz": [80.3, 79.6, 79.6]}, {"nucleus": "¹⁴N", "count": 4, "place_Å": "1.71 -0.98 -0.68", "from_the_nearest_atom_with_the_most_spin_Å": 2.09, "neighbours": "3 Ga at 1.93 to 1.94 Å and 1 Pd at 2.09 Å", "spin_on_each_atom": {"HSE06": 0.327, "DD-PBE0": 0.327, "r²SCAN": 0.33, "PBEsol": 0.32, "PBEsol on the mesh": 0.319}, "spin_in_its_sphere_in_HSE06": {"s": 0.015, "p": 0.217}, "isotropic_a_MHz": {"HSE06": 11.4, "DD-PBE0": 10.7, "r²SCAN": 13.8, "PBEsol": 8.72, "PBEsol on the mesh": 8.84}, "core's_part_of_a_in_HSE06_MHz": -5.46, "axial_b_MHz": {"HSE06": 4.23, "DD-PBE0": 4.18, "r²SCAN": 4.16, "PBEsol": 3.74, "PBEsol on the mesh": 3.79}, "principal_values_in_HSE06_MHz": [19.9, 7.31, 7.0], "axis_of_b_in_HSE06": "0.82 -0.47 -0.32", "quadrupole_coupling_eQVzz/h_MHz": {"HSE06": 0.97, "DD-PBE0": 0.94, "r²SCAN": 0.85, "PBEsol": 0.8, "PBEsol on the mesh": 0.83}, "η_in_HSE06": 0.03}, {"nucleus": "⁶⁹Ga", "count": 6, "place_Å": "3.21 0.01 0.01", "from_the_nearest_atom_with_the_most_spin_Å": 3.21, "neighbours": "4 N at 1.93 to 1.95 Å", "spin_on_each_atom": {"HSE06": 0.005, "DD-PBE0": 0.006, "r²SCAN": 0.005, "PBEsol": 0.01, "PBEsol on the mesh": 0.01}, "spin_in_its_sphere_in_HSE06": {"s": -0.001, "p": -0.002, "d": 0.007}, "isotropic_a_MHz": {"HSE06": -8.7, "DD-PBE0": -7.48, "r²SCAN": -9.89, "PBEsol": -3.76, "PBEsol on the mesh": -2.45}, "axial_b_MHz": {"HSE06": -0.66, "DD-PBE0": -0.72, "r²SCAN": -0.71, "PBEsol": -0.97, "PBEsol on the mesh": -0.94}, "principal_values_in_HSE06_MHz": [-10.0, -8.52, -7.55], "axis_of_b_in_HSE06": "0.01 -0.56 0.83", "quadrupole_coupling_eQVzz/h_MHz": {"HSE06": -4.29, "DD-PBE0": -4.31, "r²SCAN": -4.41, "PBEsol": -4.46, "PBEsol on the mesh": -4.5}, "η_in_HSE06": 0.17}, {"nucleus": "⁶⁹Ga", "count": 3, "place_Å": "1.60 -0.92 -2.62", "from_the_nearest_atom_with_the_most_spin_Å": 3.21, "neighbours": "4 N at 1.94 to 1.95 Å", "spin_on_each_atom": {"HSE06": 0.004, "DD-PBE0": 0.005, "r²SCAN": 0.004, "PBEsol": 0.008, "PBEsol on the mesh": 0.008}, "spin_in_its_sphere_in_HSE06": {"s": -0.001, "p": -0.001, "d": 0.005}, "isotropic_a_MHz": {"HSE06": -8.31, "DD-PBE0": -7.26, "r²SCAN": -9.49, "PBEsol": -4.24, "PBEsol on the mesh": -3.81}, "axial_b_MHz": {"HSE06": 0.73, "DD-PBE0": 0.8, "r²SCAN": 0.78, "PBEsol": 0.99, "PBEsol on the mesh": 0.97}, "principal_values_in_HSE06_MHz": [-9.54, -8.54, -6.86], "axis_of_b_in_HSE06": "0.40 -0.23 0.89", "quadrupole_coupling_eQVzz/h_MHz": {"HSE06": 3.99, "DD-PBE0": 4.01, "r²SCAN": 3.98, "PBEsol": 4.06, "PBEsol on the mesh": 4.09}, "η_in_HSE06": 0.01}, {"nucleus": "⁶⁹Ga", "count": 3, "place_Å": "1.61 -0.93 2.61", "from_the_nearest_atom_with_the_most_spin_Å": 3.2, "neighbours": "4 N at 1.93 to 1.95 Å", "spin_on_each_atom": {"HSE06": 0.004, "DD-PBE0": 0.005, "r²SCAN": 0.004, "PBEsol": 0.008, "PBEsol on the mesh": 0.008}, "spin_in_its_sphere_in_HSE06": {"s": -0.001, "d": 0.005}, "isotropic_a_MHz": {"HSE06": -7.86, "DD-PBE0": -6.81, "r²SCAN": -8.3, "PBEsol": -3.58, "PBEsol on the mesh": -2.91}, "axial_b_MHz": {"HSE06": 0.77, "DD-PBE0": 0.85, "r²SCAN": 0.8, "PBEsol": 1.06, "PBEsol on the mesh": 1.06}, "principal_values_in_HSE06_MHz": [-9.29, -7.97, -6.31], "quadrupole_coupling_eQVzz/h_MHz": {"HSE06": 4.45, "DD-PBE0": 4.46, "r²SCAN": 4.55, "PBEsol": 4.53, "PBEsol on the mesh": 4.61}, "η_in_HSE06": 0.95}, {"nucleus": "⁶⁹Ga", "count": 1, "place_Å": "0.00 0.00 5.18", "from_the_nearest_atom_with_the_most_spin_Å": 5.18, "neighbours": "4 N at 1.95 to 1.96 Å", "spin_on_each_atom": {"HSE06": 0.0, "DD-PBE0": 0.001, "r²SCAN": 0.0, "PBEsol": 0.001, "PBEsol on the mesh": 0.001}, "spin_in_its_sphere_in_HSE06": {"p": -0.001}, "isotropic_a_MHz": {"HSE06": -1.69, "DD-PBE0": -1.68, "r²SCAN": -1.9, "PBEsol": -1.88, "PBEsol on the mesh": -2.1}, "axial_b_MHz": {"HSE06": 0.14, "DD-PBE0": 0.14, "r²SCAN": 0.14, "PBEsol": 0.16, "PBEsol on the mesh": 0.17}, "principal_values_in_HSE06_MHz": [-1.83, -1.83, -1.4], "axis_of_b_in_HSE06": "0.00 0.00 1.00", "quadrupole_coupling_eQVzz/h_MHz": {"HSE06": 3.45, "DD-PBE0": 3.4, "r²SCAN": 3.42, "PBEsol": 3.14, "PBEsol on the mesh": 3.28}, "η_in_HSE06": 0.0}, {"nucleus": "¹⁴N", "count": 6, "place_Å": "4.80 -0.92 -0.64", "from_the_nearest_atom_with_the_most_spin_Å": 4.92, "neighbours": "4 Ga at 1.94 to 1.95 Å", "spin_on_each_atom": {"HSE06": 0.016, "DD-PBE0": 0.017, "r²SCAN": 0.019, "PBEsol": 0.021, "PBEsol on the mesh": 0.021}, "spin_in_its_sphere_in_HSE06": {"s": 0.001, "p": 0.011}, "isotropic_a_MHz": {"HSE06": 1.05, "DD-PBE0": 1.08, "r²SCAN": 1.32, "PBEsol": 1.23, "PBEsol on the mesh": 1.46}, "core's_part_of_a_in_HSE06_MHz": -0.26, "axial_b_MHz": {"HSE06": 0.32, "DD-PBE0": 0.33, "r²SCAN": 0.36, "PBEsol": 0.39, "PBEsol on the mesh": 0.37}, "principal_values_in_HSE06_MHz": [1.69, 0.74, 0.74], "axis_of_b_in_HSE06": "0.98 -0.17 -0.11", "quadrupole_coupling_eQVzz/h_MHz": {"HSE06": -0.1, "DD-PBE0": -0.1, "r²SCAN": -0.09, "PBEsol": -0.07, "PBEsol on the mesh": -0.07}, "η_in_HSE06": 0.51}, {"nucleus": "¹⁴N", "count": 3, "place_Å": "1.60 -0.92 4.57", "from_the_nearest_atom_with_the_most_spin_Å": 4.92, "neighbours": "4 Ga at 1.94 to 1.95 Å", "spin_on_each_atom": {"HSE06": 0.013, "DD-PBE0": 0.014, "r²SCAN": 0.016, "PBEsol": 0.018, "PBEsol on the mesh": 0.017}, "spin_in_its_sphere_in_HSE06": {"s": 0.001, "p": 0.009}, "isotropic_a_MHz": {"HSE06": 0.91, "DD-PBE0": 0.94, "r²SCAN": 1.15, "PBEsol": 1.08, "PBEsol on the mesh": 1.25}, "core's_part_of_a_in_HSE06_MHz": -0.22, "axial_b_MHz": {"HSE06": 0.28, "DD-PBE0": 0.29, "r²SCAN": 0.32, "PBEsol": 0.33, "PBEsol on the mesh": 0.32}, "principal_values_in_HSE06_MHz": [1.46, 0.64, 0.64], "axis_of_b_in_HSE06": "0.43 -0.25 0.87", "quadrupole_coupling_eQVzz/h_MHz": {"HSE06": 0.07, "DD-PBE0": 0.07, "r²SCAN": 0.07, "PBEsol": 0.06, "PBEsol on the mesh": 0.06}}], "agreement_between_methods": {"about": "Each is against HSE06. The overlap is 1 − Σ|s − s′|/Σ(|s| + |s′|) over all atoms, and is 1 where their spins are the same. The counts and the mean are over the shells above that have a principal value of 5 MHz or more in HSE06, and the mean is of the changes' sizes, in the principal value whose axis lies nearest to that of HSE06's largest.", "DD-PBE0": {"overlap_of_the_atoms'_spins": 0.99, "shells_with_the_same_sign_of_a": "5 of 5", "same_strongest_shell": true, "mean_change_in_the_largest_principal_value_percent": 9}, "r²SCAN": {"overlap_of_the_atoms'_spins": 0.98, "shells_with_the_same_sign_of_a": "5 of 5", "same_strongest_shell": true, "mean_change_in_the_largest_principal_value_percent": 11}, "PBEsol": {"overlap_of_the_atoms'_spins": 0.94, "shells_with_the_same_sign_of_a": "5 of 5", "same_strongest_shell": true, "mean_change_in_the_largest_principal_value_percent": 39}}, "host_crystal": {"space_group": "P6_3mc", "primitive_cell_Å": ["3.1839 0.0000 0.0000", "-1.5920 2.7574 0.0000", "0.0000 0.0000 5.1846"], "supercell_matrix": [[3, -1, 1], [-2, -3, 2], [1, -2, -2]], "nearest_image_Å": 12.6}, "run_times": ["a rough start in PBEsol or PBEsol+U, an HSE06 relaxation, and the couplings in HSE06 and then in the three other methods, and in PBEsol on a mesh, in VASP (156 atoms): 7,158 s on 32 vCPUs (AMD EPYC)."]}